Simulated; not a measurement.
{"material": "amorphous Sb₄₀Ge₂₄Se₃₆", "nominal_atomic_percent": {"Ge": 24.0, "Sb": 40.0, "Se": 36.0}, "how_its_cells_were_made": "A learned potential (a NEP) cooled 6 melts of about 100 atoms (starting temperature 1200 K) at 0.7 K/ps, under 0.3 GPa, and another, PET-MAD, annealed them. VASP, in r²SCAN+rVV10 without spin, then relaxed each glass's atoms and volume at 0 K. The melts were cooled under a load, which was chosen to bring six trial glasses near their measured densities. So fast a quench leaves more disorder than a real glass has, and the composition may really crystallise or unmix.", "cell": "Number 1 of 6. One cell's values scatter about the glass's.", "atoms_in_the_cell": {"Ge": 24, "Sb": 40, "Se": 36}, "structure": {"method": "A learned potential's quench, last relaxed in r²SCAN+rVV10 by our DFT code.", "cubic_cell_side_angstrom": 14.417, "positions_angstrom": {"Ge": [[1.87, 0.46, 13.17], [13.54, 8.76, 11.09], [3.0, 12.41, 3.56], [2.37, 8.99, 3.63], [9.75, 0.01, 2.87], [3.17, 9.2, 6.0], [2.38, 7.47, 12.27], [13.49, 4.4, 3.55], [10.28, 9.44, 13.77], [13.56, 8.2, 13.49], [5.89, 7.92, 8.67], [5.08, 14.08, 11.83], [1.67, 12.46, 5.73], [9.45, 9.98, 5.48], [11.21, 1.43, 0.42], [11.93, 10.66, 10.97], [11.09, 8.08, 2.57], [13.98, 1.25, 12.44], [9.12, 1.79, 6.07], [11.73, 5.4, 5.11], [14.0, 5.99, 8.3], [6.39, 14.41, 4.34], [13.15, 10.5, 5.0], [8.9, 12.3, 6.29]], "Sb": [[13.74, 3.27, 8.26], [13.88, 3.56, 11.16], [11.82, 10.65, 8.26], [5.4, 10.61, 5.32], [2.73, 3.55, 5.57], [4.67, 6.98, 14.35], [6.91, 6.29, 1.65], [7.29, 8.55, 4.95], [7.76, 5.26, 6.51], [4.99, 5.81, 3.74], [7.64, 2.05, 13.83], [11.41, 0.42, 9.12], [4.46, 10.43, 2.61], [6.02, 3.07, 7.29], [13.71, 13.11, 9.29], [1.16, 5.05, 12.92], [12.24, 13.75, 11.67], [2.38, 6.51, 2.65], [11.47, 4.94, 11.82], [1.23, 1.46, 4.24], [0.07, 9.98, 2.65], [2.86, 11.62, 14.3], [4.42, 3.15, 2.76], [10.27, 8.37, 7.5], [10.86, 10.64, 3.34], [10.64, 14.12, 5.36], [10.3, 4.04, 7.0], [4.88, 4.5, 12.88], [9.68, 12.45, 8.83], [2.17, 13.22, 9.45], [7.62, 5.98, 9.28], [12.82, 7.52, 6.35], [2.16, 6.02, 9.22], [3.93, 6.88, 7.1], [2.19, 3.24, 8.33], [13.01, 5.66, 14.21], [6.37, 13.09, 6.64], [8.51, 11.24, 0.27], [6.63, 7.82, 12.42], [7.67, 11.18, 10.95]], "Se": [[4.71, 2.6, 0.19], [10.02, 9.06, 11.44], [2.67, 14.24, 7.06], [11.09, 13.52, 1.08], [12.46, 10.21, 14.33], [7.56, 13.55, 2.46], [13.81, 12.93, 5.28], [6.98, 9.84, 7.9], [4.8, 13.5, 14.1], [3.11, 0.86, 10.91], [13.46, 2.08, 0.28], [5.54, 4.4, 9.51], [6.41, 10.25, 13.4], [7.84, 1.24, 8.05], [1.12, 5.54, 4.88], [12.39, 6.8, 10.03], [7.29, 2.25, 4.48], [1.37, 8.63, 14.2], [1.45, 12.85, 1.77], [9.93, 6.44, 3.87], [7.34, 8.8, 2.34], [1.86, 2.96, 2.16], [7.56, 4.52, 13.02], [13.41, 7.53, 2.68], [1.15, 12.55, 12.6], [8.84, 12.81, 12.64], [5.44, 12.47, 10.16], [10.16, 2.08, 12.83], [4.87, 8.62, 10.72], [9.99, 2.34, 2.26], [4.2, 0.09, 3.38], [1.6, 10.54, 7.21], [13.36, 2.42, 4.99], [6.66, 1.38, 11.51], [1.36, 8.85, 10.38], [10.15, 7.31, 0.44]]}}, "density": {"method": "The volume that VASP's r²SCAN+rVV10 gave after the learned potential's quench.", "known_error": "It was about 4% under the measured density in 32 chalcogenide glasses and films.", "g_per_cm3": 5.24}, "thermal_conductivity": {"method": "Calculated by the harmonic theory of Allen and Feldman, in r²SCAN+rVV10 without spin, by our plane-wave PAW DFT code. That relaxed the cell's atoms again at its volume, to 0.003 eV/Å, and found its force constants by perturbation theory, at 300 eV and Γ. They were interpolated to 4×4×4 wavevectors. The long-ranged forces of the Born charges are left out in this cell, where the filled and empty levels at that k-point, which may be a defect's, lie within 0.5 eV, and the levels there are smeared by 0.05 eV. A mode's diffusivity sums its couplings to the others by the heat flux, and we gave that sum's delta function a Gaussian's standard deviation of 0.37 meV, which is four spacings of the lower half of the modes. The modes have Bose–Einstein statistics, and the structure is frozen at every temperature. Anharmonicity, the long free paths of sound waves, any electrons' heat and a film's interfaces are left out.", "known_error": "It usually reads low, and it failed its check on changes. For about 35 chalcogenide glasses and films at room temperature, it gave a median of about 0.75 of the measured value, and 0.6 to 1.15 for eight in ten. Most bulk selenides read about 0.7, as did Ge₂Sb₂Te₅, the best-measured film, while one laboratory's films and two Te-rich glasses mostly read high. It followed the changes among bulk Ge–Ga–Se glasses, but among like tellurides it did worse than assuming none. Other temperatures are unchecked, and many such glasses soften or crystallise below 600 K.", "cautions": ["Some of these results are doubtful; see the notes after them."], "at_300_k_w_per_m_k": 0.148, "along_x_y_and_z_at_300_k_w_per_m_k": [0.152, 0.134, 0.16], "by_temperature_w_per_m_k": {"100 K": 0.138, "150 K": 0.144, "200 K": 0.146, "250 K": 0.148, "300 K": 0.148, "400 K": 0.149, "500 K": 0.149, "600 K": 0.15}, "notes_on_the_results": {"cautions": ["In this cell, some interpolated modes away from Γ are imaginary, and are left out."]}}, "run_times": ["r²SCAN+rVV10 relaxation, perturbation theory and Allen–Feldman sums in our DFT code (100 atoms): 1,024 s on 16 vCPUs (AMD EPYC)."]}